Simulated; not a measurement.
{"formula": "BaCoF4", "space_group": "Cc", "property": "effective masses", "method": {"name": "r²SCAN+U without spin–orbit coupling or phonons, as the bare bands' conductivity masses, averaged over each edge's carriers at 300 K", "program": "The DFT code and BoltzTraP2 26.3.1"}, "notes": ["A carrier's mass is the harmonic mean over directions.", "The distance to the next band is the least at one k-point, among the states within 0.1 eV of the edge.", "The masses are averaged over magnetic domains.", "The moments are held in their order, which a real crystal may have lost at 300 K. Another order, even of nearly the same energy, can halve or double a heavy mass.", "Values are capped at 50 mₑ. A heavier mass is only rough, and the interpolation's noise can make it far too light.", "These masses can depend strongly on the U, and with the same U two codes differed by a quarter in one of our tests. Real carriers in such a crystal may hop as small polarons, which are left out.", "The remaining notes are on the crystal's structure and ground state.", "In our tests on five chlorides and bromides, the gap in r²SCAN with a U was up to 1.5 eV too narrow. We have tested no fluoride, whose gap may be several eV too narrow.", "r²SCAN+U can choose the wrong magnetic order, or give one to a crystal that really has none.", "With a U, an order of the d orbitals can distort a crystal far more than it really does."], "caution": "Some of these results are doubtful; see the notes after them.", "structure": {"cell": {"a": 4.199, "b": 14.545, "c": 5.872, "beta": 90.09}, "sites": [["Ba", "4a", 0, 0.1463, 0], ["Co", "4a", 0.0032, 0.412, 0.9576], ["F", "4a", 0, 0.3335, 0.2348], ["F", "4a", 0.0028, 0.0781, 0.4491], ["F", "4a", 0.0071, 0.4714, 0.6395], ["F", "4a", 0.4976, 0.2004, 0.2587]], "relaxed_in": "r²SCAN+U (U = 2.3 eV on Co)", "starting_structure": "a measured one from the Crystallography Open Database"}, "values": {"electron_mass_mₑ": "over 50", "electron_masses_by_direction_mₑ": {"at 37° from c": "over 50", "at 37° from the normal to the bc plane": "over 50", "along b": "over 50"}, "electron_density_of_states_mass_mₑ": 48, "effective_density_of_conduction_states_at_300_K_per_cm3": 8.2e+21, "distance_to_the_next_conduction_band_of_its_spin_eV": 0.0, "hole_mass_mₑ": "over 50", "hole_masses_by_direction_mₑ": {"at 12° from the normal to the bc plane": 25, "at 12° from c": "over 50", "along b": "over 50"}, "hole_density_of_states_mass_mₑ": 24, "effective_density_of_valence_states_at_300_K_per_cm3": 3e+21, "distance_to_the_next_valence_band_of_its_spin_eV": 0.0}, "ground_state": {"method": "r²SCAN+U", "program": "dft", "energy_above_hull_meV_per_atom": 1, "magnetic_order": "antiferromagnetic"}, "notes_on_the_results": {"notes": ["Electrons: 960 mₑ at 37° from c, 3100 at 37° from the normal to the bc plane and 4300 along b, with a harmonic mean of 1900. Their density-of-states mass, with all bands and valleys, is 47.6 mₑ. At the edge's own wavevector, the next band of its spin lies 0.01 eV higher. Among the states within 0.1 eV of the edge, that vertical distance falls to zero.", "Holes: 24.6 mₑ at 12° from the normal to the bc plane, 120 at 12° from c and 1700 along b, with a harmonic mean of 61. Their density-of-states mass, with all bands and valleys, is 24.1 mₑ. At the edge's own wavevector, the next band of its spin lies 0.06 eV lower. Among the states within 0.1 eV of the edge, that vertical distance falls to zero.", "The magnetic cell is twice as large as the crystal's primitive cell. That folds the bands, so the next band can be the same one, brought from another wavevector.", "A check of the slopes at some points suggests that the interpolation makes the electrons about 9% too heavy.", "The remaining notes are on the crystal's structure and ground state.", "The crystal's structure is within 0.1 Å of space group Cmc2_1.", "The crystal's relaxation began in space group Cmc2_1 with 12 atoms in the primitive cell, and didn't keep that symmetry."], "on_the_method": {"known_error": "We have no test on magnets or on bands as narrow as its electrons' and holes', whose masses depend strongly on the functional and the U, and whose real carriers often hop as small polarons."}}, "run_times": {"this_property": ["r²SCAN+U single point with band energies, 5 runs (24 atoms, 120 k-points, spin-polarised): from 48 s (bands at 1 k-point) to 4.6 min (bands at 320 k-points) on 16 vCPUs, summing to 13 min.", "BoltzTraP2, band interpolation and Boltzmann transport (24 atoms, 12 bands, 104 irreducible k-points): 5 s on 4 vCPUs (Intel Xeon).", "Together these used 3.5 vCPU-hours."]}}